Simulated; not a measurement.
{"material": "amorphous Hf₀.₇Nb₀.₃O₂.₁₅ on 4H-SiC", "family": "amorphous insulators on GaN and silicon carbide", "design": {"channel": "4H-SiC", "host": "Hf", "guest": "Nb", "share": 0.3, "nitrogen": 0}, "what": "one cell of amorphous Hf₀.₇Nb₀.₃O₂.₁₅", "formula": "Hf23Nb10O71", "method": "Quenched from the melt with the learned potential PET-MAD, which also gave the vibrations, and relaxed with its cell in r²SCAN (our DFT code). The gap with vibrations is from one snapshot, so its difference from the gap at rest is noisy. A gap is at Γ. It passes over one filled level for every 20 anions, and up to as many empty ones that are spread over fewer than ten atoms. The optical permittivity is from r²SCAN in VASP.", "check_against_measurements": {"summary": "Barriers for holes were compared with 18 photoemission values from three groups, mostly of simple oxides on GaN. A change of insulator within one group's values was 0.63 eV off, against 1.03 eV for predicting no change, but among the metal oxides alone it was hardly better than predicting no change. Barriers for electrons failed the same check (1.6 eV off, no better than no change), and oxynitrides, the interface's own dipole and the other properties are unchecked.", "properties": {"barrier for holes": {"bar": "missed, with an error in a change of 0.63 eV, where 0.5 was allowed and predicting no change gives 1.03", "least_change_taken_as_resolved": "0.65 eV"}}, "failed": {"barrier for electrons": "an error in a change of 1.63 eV, against a bar of 0.50 and 1.60 for predicting no change"}}, "known_limit": "Against 12 measured cases on GaN and SiC, ten of this method's conduction edges were within about 0.8 eV, as often high as low. MgO's was about 3 eV too low, and that of an oxide of Al and Ti 1.5 eV too high. So a change in the barrier for electrons between insulators was no better than predicting none.", "caveats": ["By our own rule, a cell is partly crystallised if its cations' strongest Bragg peak is over half a perfect crystal's. Glassy ones have 0.15 to 0.4 of it, and some lie between.", "The hybrid's gaps of these glasses can miss those of real films by about 2 eV either way. Silica's is 9.9 eV against a measured 8.9 (Afanas'ev and Stesmans, 2000), and MgO's barriers on GaN are 2.3 eV for holes and 0.1 for electrons, against a measured 1.2 and 2.8 (Supardan and colleagues, 2019)."], "quench_ps": 14.1, "partly_crystallised": false, "density_g_cm3": 7.253, "optical_permittivity_zz": 4.187, "gap_ev": {"r2scan": 4.141, "hse06": 5.226, "dielectric_dependent_pbe0": 5.894, "dielectric_dependent_pbe0_with_vibrations": 5.402}, "cations": {"Hf": {"anions_around": 6.435, "median_bond_angstrom": 2.112}, "Nb": {"anions_around": 5.3, "median_bond_angstrom": 1.95}}, "largest_force_left_ev_angstrom": 0.039, "structure_from_learned_potential": {"lattice_angstrom": [[11.197, 0.0, 0.0], [0.0, 11.197, 0.0], [0.0, 0.0, 11.197]], "sites_fractional": [["O", 0.3884, 0.1374, 0.8474], ["O", 0.8286, 0.5153, 0.0621], ["O", 0.7883, 0.8972, 0.4104], ["O", 0.3456, 0.1017, 0.6198], ["O", 0.6474, 0.5769, 0.4863], ["O", 0.9117, 0.2922, 0.9227], ["O", 0.319, 0.7435, 0.4412], ["O", 0.6773, 0.3543, 0.9809], ["Hf", 0.2078, 0.7637, 0.7946], ["O", 0.0355, 0.4416, 0.1413], ["Hf", 0.5451, 0.1538, 0.1714], ["O", 0.7988, 0.897, 0.8081], ["O", 0.8588, 0.3415, 0.2649], ["Nb", 0.3014, 0.2329, 0.9653], ["Nb", 0.4667, 0.5615, 0.7749], ["O", 0.9872, 0.311, 0.4448], ["Hf", 0.5792, 0.6381, 0.3339], ["O", 0.9861, 0.203, 0.122], ["O", 0.5084, 0.8318, 0.015], ["O", 0.6125, 0.6106, 0.7226], ["Hf", 0.0484, 0.3162, 0.274], ["Hf", 0.8186, 0.0349, 0.6855], ["Hf", 0.837, 0.3424, 0.0838], ["O", 0.6756, 0.3437, 0.4632], ["O", 0.2216, 0.3525, 0.051], ["O", 0.273, 0.0006, 0.3573], ["Hf", 0.2069, 0.0376, 0.1892], ["O", 0.4733, 0.9871, 0.4815], ["O", 0.4415, 0.5102, 0.3755], ["O", 0.3505, 0.0775, 0.0832], ["Hf", 0.7245, 0.9586, 0.9731], ["O", 0.8545, 0.1725, 0.5742], ["O", 0.2023, 0.4236, 0.3001], ["O", 0.4191, 0.2868, 0.5159], ["O", 0.1572, 0.1261, 0.9785], ["O", 0.4237, 0.2033, 0.3095], ["Hf", 0.2671, 0.5799, 0.4019], ["O", 0.1986, 0.8556, 0.6397], ["O", 0.5906, 0.3353, 0.2136], ["Hf", 0.7526, 0.5563, 0.6258], ["O", 0.0405, 0.8296, 0.8265], ["O", 0.1504, 0.6002, 0.7956], ["O", 0.4483, 0.2769, 0.0483], ["Nb", 0.6312, 0.97, 0.4014], ["Hf", 0.3889, 0.7081, 0.0596], ["Hf", 0.0316, 0.2365, 0.6036], ["Hf", 0.3907, 0.8608, 0.3354], ["O", 0.7532, 0.1641, 0.1273], ["O", 0.2084, 0.2889, 0.5817], ["O", 0.7507, 0.3969, 0.7019], ["Nb", 0.0907, 0.9238, 0.5363], ["O", 0.5564, 0.1912, 0.6894], ["Hf", 0.1698, 0.466, 0.6864], ["Nb", 0.8956, 0.7599, 0.8624], ["O", 0.565, 0.8063, 0.3973], ["O", 0.5772, 0.0549, 0.0107], ["O", 0.6676, 0.1306, 0.3522], ["O", 0.2634, 0.8586, 0.1803], ["O", 0.3726, 0.5139, 0.13], ["O", 0.5298, 0.9841, 0.2558], ["O", 0.1623, 0.5503, 0.534], ["O", 0.877, 0.6524, 0.5156], ["Nb", 0.997, 0.1523, 0.9222], ["Hf", 0.8016, 0.6714, 0.1214], ["O", 0.2026, 0.6522, 0.0439], ["O", 0.4398, 0.7198, 0.2294], ["O", 0.9461, 0.923, 0.609], ["O", 0.291, 0.8427, 0.9352], ["O", 0.1714, 0.6412, 0.2612], ["Hf", 0.8072, 0.2441, 0.4105], ["Nb", 0.8828, 0.7585, 0.3941], ["O", 0.9084, 0.1009, 0.3312], ["O", 0.0472, 0.9543, 0.1629], ["O", 0.1722, 0.1851, 0.2925], ["O", 0.9489, 0.7117, 0.2379], ["O", 0.4968, 0.9338, 0.7756], ["O", 0.5076, 0.3776, 0.8088], ["Nb", 0.8871, 0.0598, 0.1764], ["O", 0.8575, 0.6409, 0.7596], ["O", 0.3598, 0.4677, 0.6711], ["Hf", 0.4245, 0.9693, 0.9422], ["O", 0.7486, 0.7728, 0.9789], ["Nb", 0.5004, 0.037, 0.649], ["O", 0.668, 0.0013, 0.5849], ["O", 0.7823, 0.9296, 0.1465], ["O", 0.9946, 0.1192, 0.7566], ["O", 0.0179, 0.3792, 0.6979], ["O", 0.3749, 0.6945, 0.7542], ["Hf", 0.3839, 0.2797, 0.6973], ["Hf", 0.097, 0.7676, 0.1492], ["Nb", 0.1977, 0.499, 0.1388], ["Hf", 0.6702, 0.2909, 0.8103], ["O", 0.9021, 0.0285, 0.9795], ["Hf", 0.2918, 0.1679, 0.4457], ["O", 0.2523, 0.32, 0.8222], ["O", 0.6202, 0.5783, 0.1596], ["O", 0.4761, 0.5805, 0.9468], ["O", 0.1217, 0.0867, 0.518], ["O", 0.9641, 0.7232, 0.0214], ["Hf", 0.5199, 0.348, 0.3851], ["O", 0.0461, 0.8329, 0.4018], ["Hf", 0.5377, 0.4431, 0.0711], ["O", 0.7507, 0.6924, 0.2994], ["O", 0.7398, 0.119, 0.8246]]}, "structure_after_r2scan": {"lattice_angstrom": [[11.384, -0.311, -0.335], [-0.311, 11.181, 0.256], [-0.335, 0.256, 11.124]], "sites_fractional": [["O", 0.3734, 0.1444, 0.8519], ["O", 0.775, 0.5022, 0.0968], ["O", 0.7819, 0.8927, 0.4223], ["O", 0.3571, 0.0973, 0.6114], ["O", 0.6294, 0.5356, 0.461], ["O", 0.919, 0.2908, 0.9166], ["O", 0.3224, 0.7374, 0.4301], ["O", 0.6932, 0.3426, 0.9692], ["Hf", 0.1964, 0.7439, 0.8434], ["O", 0.0244, 0.4399, 0.1139], ["Hf", 0.536, 0.1597, 0.1838], ["O", 0.7856, 0.8951, 0.8133], ["O", 0.8749, 0.3398, 0.2597], ["Nb", 0.3066, 0.2514, 0.9751], ["Nb", 0.4712, 0.5555, 0.771], ["O", 0.0055, 0.2974, 0.4383], ["Hf", 0.5582, 0.6485, 0.3178], ["O", 0.0026, 0.1983, 0.1245], ["O", 0.5458, 0.8545, 0.9959], ["O", 0.5894, 0.6285, 0.6842], ["Hf", 0.0581, 0.3164, 0.2674], ["Hf", 0.8254, 0.0348, 0.6924], ["Hf", 0.8573, 0.3439, 0.076], ["O", 0.69, 0.3137, 0.4673], ["O", 0.2187, 0.352, 0.0568], ["O", 0.284, 0.0117, 0.3507], ["Hf", 0.1953, 0.0501, 0.1848], ["O", 0.4762, 0.9766, 0.4821], ["O", 0.429, 0.5161, 0.3526], ["O", 0.3576, 0.0942, 0.0949], ["Hf", 0.7017, 0.9495, 0.9718], ["O", 0.8682, 0.161, 0.5663], ["O", 0.2014, 0.4323, 0.2783], ["O", 0.4258, 0.3035, 0.5169], ["O", 0.1624, 0.1274, 0.9881], ["O", 0.4356, 0.2118, 0.3189], ["Hf", 0.2641, 0.5748, 0.3912], ["O", 0.1951, 0.843, 0.6833], ["O", 0.6014, 0.3435, 0.2257], ["Hf", 0.7314, 0.5589, 0.6182], ["O", 0.0359, 0.8165, 0.8589], ["O", 0.1412, 0.5905, 0.7827], ["O", 0.4597, 0.3002, 0.0441], ["Nb", 0.6284, 0.9654, 0.4066], ["Hf", 0.4465, 0.7, 0.0254], ["Hf", 0.0462, 0.2196, 0.5996], ["Hf", 0.3788, 0.8657, 0.3193], ["O", 0.778, 0.1735, 0.1199], ["O", 0.2216, 0.2781, 0.5903], ["O", 0.7539, 0.4042, 0.6975], ["Nb", 0.0857, 0.9093, 0.5737], ["O", 0.5531, 0.1931, 0.6906], ["Hf", 0.1738, 0.462, 0.6816], ["Nb", 0.8784, 0.7596, 0.8691], ["O", 0.5592, 0.8034, 0.3959], ["O", 0.5779, 0.0745, 0.0197], ["O", 0.6754, 0.1195, 0.3347], ["O", 0.237, 0.8752, 0.1849], ["O", 0.3474, 0.5467, 0.0826], ["O", 0.5186, 0.9847, 0.2572], ["O", 0.1594, 0.5326, 0.5171], ["O", 0.8591, 0.6465, 0.5217], ["Nb", 0.0001, 0.1527, 0.9284], ["Hf", 0.7901, 0.6737, 0.1333], ["O", 0.1545, 0.6658, 0.0211], ["O", 0.4319, 0.7422, 0.2031], ["O", 0.9404, 0.9099, 0.6351], ["O", 0.3204, 0.8395, 0.9583], ["O", 0.1658, 0.6421, 0.2441], ["Hf", 0.818, 0.2353, 0.4009], ["Nb", 0.8749, 0.7621, 0.4029], ["O", 0.9092, 0.0909, 0.3317], ["O", 0.0356, 0.9568, 0.1661], ["O", 0.1778, 0.1901, 0.2984], ["O", 0.9401, 0.7244, 0.2505], ["O", 0.4948, 0.9494, 0.7858], ["O", 0.5188, 0.382, 0.7893], ["Nb", 0.8849, 0.0554, 0.1749], ["O", 0.8323, 0.6435, 0.766], ["O", 0.3585, 0.4811, 0.6623], ["Hf", 0.4253, 0.9914, 0.9502], ["O", 0.7404, 0.7647, 0.981], ["Nb", 0.5085, 0.0359, 0.6449], ["O", 0.6702, 0.008, 0.5849], ["O", 0.7703, 0.9263, 0.1448], ["O", 0.9973, 0.1113, 0.7637], ["O", 0.0337, 0.3558, 0.6966], ["O", 0.371, 0.6664, 0.8352], ["Hf", 0.3832, 0.2748, 0.6964], ["Hf", 0.0826, 0.7712, 0.1471], ["Nb", 0.1893, 0.5166, 0.1133], ["Hf", 0.676, 0.2868, 0.8012], ["O", 0.8983, 0.0303, 0.9794], ["Hf", 0.3044, 0.1696, 0.4397], ["O", 0.2721, 0.3399, 0.8265], ["O", 0.5936, 0.6121, 0.1441], ["O", 0.5367, 0.5625, 0.9367], ["O", 0.1281, 0.067, 0.5326], ["O", 0.9375, 0.7032, 0.0332], ["Hf", 0.5389, 0.3679, 0.3978], ["O", 0.0401, 0.8232, 0.4362], ["Hf", 0.5929, 0.4414, 0.0673], ["O", 0.7383, 0.6932, 0.3055], ["O", 0.7398, 0.1186, 0.8151]]}, "run_times": ["r²SCAN and HSE06 on the channel's crystal in our DFT code (8 atoms): 8 s on 16 vCPUs (Intel Xeon).", "melt, quench and vibrations of the glass with PET-MAD, 6 runs (104 atoms): 2,087 to 2,902 s each on 4 vCPUs (AMD EPYC).", "r²SCAN relaxation of the glass in our DFT code, 6 runs (104 atoms): 132 to 905 s each on 16 vCPUs (AMD EPYC, Intel Xeon).", "levels of the glass in our DFT code, once with HSE06 and twice with dielectric-dependent PBE0, 6 runs (104 atoms): 396 to 592 s each on 16 vCPUs (AMD EPYC, Intel Xeon).", "melt and quench of the insulator on the channel with PET-MAD, 10 runs (265 atoms): 1,234 to 2,702 s each on 16 vCPUs (AMD EPYC, Intel Xeon).", "r²SCAN relaxation of the stack in our DFT code, 10 runs (361 atoms): 233 to 558 s each on 16 vCPUs (AMD EPYC, Intel Xeon)."]}